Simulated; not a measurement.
{"material": "Cr on β-Ga₂O₃(100)", "family": "contacts to zinc oxide and gallium oxide", "design": {"semiconductor": "beta-Ga2O3", "face": "(100)", "contact": "Cr"}, "name": "Cr on β-Ga₂O₃(100)", "semiconductor": "beta-Ga2O3", "semiconductor_face": "(100)", "contact": "Cr", "contact_structure": "bcc", "contact_space_group": "Im-3m", "spin": "none, so any magnetic order is left out", "terminating_element": null, "segregated_element": null, "method": "Periodic cells of alternating semiconductor and contact, each with two interfaces and its own orientation of the contact, which takes the strain. The learned potential PET-MAD chose each cell's endings and arrangement. The DFT code then relaxed all but the semiconductor's middle in r²SCAN (PAW, 480 eV). A barrier joins r²SCAN's Fermi level to the bulk's HSE06 band edges through the electrostatic potential in that middle. It and the interface energy are means of the cell's two interfaces. The interface energy is against the bulk semiconductor and the strained contact, whose strain energy is the learned potential's, at the chemical potentials given, which are in the middle of any range that is left free, and against the pure element for any added atoms. That with no reservoir has each cell at the potentials that favour it least, of those that the two crystals allow. A relaxation has settled once its forces are under 0.12 eV/Å and the next step promises under 0.03 eV, or once they are under 0.35 eV/Å and two steps have gained under 0.03 eV.", "check_against_measurements": {"summary": "This method failed its comparison with measurements on such contacts. Against published electron barriers of 28 contacts on ZnO and β-Ga₂O₃, it was 0.57 eV off (root mean square), and 0.28 eV too low on average. The difference between two contacts was 0.75 eV off, which is worse than the 0.25 eV of predicting none, as it makes barriers vary with the metal far more than measured ones do. Compounds and interface energies are unchecked. That comparison came before the search was made to favour stoichiometric faces, and a rerun of most of its cases was still worse than predicting none. The calculated gaps of ZnO and β-Ga₂O₃ are only 2.50 and 4.19 eV, against a measured 3.35 (as quoted in Allen's thesis, University of Canterbury, 2008) and 4.88 (as quoted by Mock et al., Physical Review B 96, 245205, 2017), so hole barriers are probably too low. So these values are this method's, and aren't known to be a real contact's.", "properties": {}}, "notes": ["every interface is clean and at 0 K; the search lets the outer 3 to 4 Å of each crystal mix, which for a reactive metal can take up most or all of the contact, as that may be only 11 Å thick", "the search is short and can miss the lowest arrangement, and the barriers have no image lowering or band bending", "the k-mesh is shifted to leave out the zone's centre, so states at a band's very edge aren't sampled; a negative barrier means that the Fermi level lies in the band, and its size is rough", "in choosing the cells, any more or less O than a stoichiometric face has was priced at whichever end of the semiconductor's range of chemical potentials favours it least"], "caution": "Some of these results are doubtful; see the notes after them.", "electron_barrier_eV": 0.63, "hole_barrier_eV": 3.56, "hse06_band_gap_eV": 4.19, "interface_energy_J_per_m2": 1.67, "interface_energy_with_no_reservoir_J_per_m2": 2.42, "values_are": "means over the cells", "cells_without_a_result": 0, "barrier_standard_error_eV": 0.15, "barrier_standard_error_is": "from these cells' scatter", "chemical_potentials_against_the_elements_eV": {"Ga": -2.61, "O": -1.74, "Cr": 0.0}, "cells": [{"contact_face": "(310)", "contact_strains_percent": [2.6, 1.9], "area_angstrom2": 52.9, "formula": "Cr55Ga52O82", "electron_barrier_eV": 0.73, "hole_barrier_eV": 3.46, "interface_energy_J_per_m2": 1.35, "rough_electron_barriers_at_the_semiconductors_upper_and_lower_faces_from_the_field_in_its_middle_eV": [0.81, 0.65], "k_mesh": [6, 4, 1], "largest_force_eV_per_angstrom": 0.087, "relaxation_settled": true, "thickest_mixed_layer_angstrom": 1.2, "contact_atoms": 55, "contact_atoms_over_3.6_angstrom_from_the_semiconductors": 26, "structure_from_the_learned_potential": {"lattice_angstrom": [[0.0, 5.808, 0.0], [-9.115, 0.0, 0.0], [-1.588, -1.122, 39.505]], "species": ["Cr", "Cr", "Cr", "Cr", "Cr", "Cr", "Cr", "Cr", "Cr", "Cr", "Cr", "Cr", "Cr", "O", "Ga", "Cr", "Cr", "O", "O", "O", "O", "Ga", "O", "O", "Ga", "O", "O", "O", "Ga", "Ga", "O", "Ga", "Ga", "Ga", "O", "O", "O", "O", "O", "O", "Ga", "Ga", "Ga", "Ga", "Ga", "Ga", "O", "O", "O", "O", "O", "O", "O", "O", "O", "O", "O", "O", "Ga", "Ga", "Ga", "Ga", "Ga", "Ga", "O", "O", "O", "O", "O", "O", "Ga", "Ga", "Ga", "Ga", "Ga", "Ga", "O", "O", "O", "O", "O", "O", "O", "O", "O", "O", "O", "O", "Ga", "Ga", "Ga", "Ga", "Ga", "Ga", "O", "O", "O", "O", "O", "O", "Ga", "Ga", "Ga", "Ga", "Ga", "Ga", "O", "O", "O", "O", "O", "O", "O", "O", "O", "O", "O", "O", "Ga", "Ga", "Ga", "Ga", "Ga", "Ga", "O", "O", "O", "O", "O", "O", "Ga", "Ga", "Ga", "Ga", "Ga", "O", "Ga", "O", "O", "O", "O", "O", "O", "O", "O", "Ga", "Cr", "O", "O", "Cr", "Cr", "Ga", "Cr", "Cr", "Cr", "Cr", "Cr", "Cr", "Cr", "Cr", "Cr", "Cr", "Cr", "Cr", "Cr", "Cr", "Cr", "Cr", "Cr", "Cr", "Cr", "Cr", "Cr", "Cr", "Cr", "Cr", "Cr", "Cr", "Cr", "Cr", "Cr", "Cr", "Cr", "Cr", "Cr", "Cr", "Cr", "Cr", "Cr"], "cartesian_positions_angstrom": [[-8.038, 2.88, -16.338], [-7.983, -0.015, -16.293], [-3.438, 4.341, -16.199], [-3.429, 1.437, -16.188], [-1.609, -0.001, -15.474], [-6.158, 4.279, -15.537], [-6.15, 1.467, -15.499], [-1.61, 2.899, -15.377], [-4.223, 5.757, -14.586], [-8.929, 1.527, -14.443], [-8.968, 4.27, -14.438], [-4.301, 2.922, -14.38], [-6.998, 2.912, -13.887], [-0.908, 0.01, -13.664], [-6.958, 5.657, -13.677], [-2.17, 1.549, -13.508], [-2.24, 4.328, -13.501], [-8.713, 2.9, -13.054], [-3.364, 0.07, -12.885], [-3.236, 2.916, -12.789], [-5.676, 2.824, -12.705], [-5.178, 0.938, -12.468], [-1.524, 1.647, -11.251], [-1.538, 4.254, -11.236], [-9.072, 2.961, -10.993], [-7.605, 4.32, -10.97], [-7.54, 1.704, -10.948], [-4.56, 1.498, -10.813], [-3.059, 2.964, -10.793], [-6.136, 3.102, -10.724], [-4.56, 4.202, -10.753], [-1.504, 0.055, -10.221], [-7.612, 0.11, -10.015], [-4.523, 5.743, -9.761], [-0.064, 0.078, -9.07], [-2.893, 0.037, -9.0], [-0.034, 2.924, -9.0], [-6.128, 0.057, -8.928], [-3.013, 2.86, -8.904], [-6.09, 2.902, -8.838], [-7.655, 2.93, -7.88], [-1.491, 2.928, -7.868], [-4.546, 2.916, -7.836], [-0.016, 5.757, -7.065], [-2.99, 5.75, -7.03], [-6.106, 5.733, -7.015], [-4.53, 4.57, -7.061], [-7.636, 4.534, -6.997], [-1.5, 4.517, -6.962], [-7.633, 1.346, -6.898], [-4.536, 1.332, -6.893], [-1.503, 1.348, -6.884], [-3.038, 0.151, -5.06], [0.001, 0.154, -5.058], [-6.077, 0.148, -5.069], [-3.038, 2.77, -4.931], [0.0, 2.77, -4.931], [-6.076, 2.77, -4.931], [-1.519, 1.561, -4.864], [-7.596, 1.561, -4.864], [-4.557, 1.561, -4.864], [-3.038, 4.38, -4.054], [0.0, 4.38, -4.054], [-6.076, 4.38, -4.054], [-1.519, 4.423, -3.02], [-7.596, 4.423, -3.02], [-4.557, 4.423, -3.02], [-1.519, 1.426, -2.931], [-7.596, 1.426, -2.931], [-4.557, 1.426, -2.931], [0.0, 1.469, -1.897], [-6.076, 1.469, -1.897], [-3.038, 1.469, -1.897], [-1.519, 4.288, -1.087], [-7.596, 4.288, -1.087], [-4.557, 4.288, -1.087], [0.0, 3.079, -1.02], [-6.076, 3.079, -1.02], [-3.038, 3.079, -1.02], [0.0, 5.69, -0.913], [-6.076, 5.69, -0.913], [-3.038, 5.69, -0.913], [-1.519, 4.504, 0.913], [-7.596, 4.504, 0.913], [-4.557, 4.504, 0.913], [-1.519, 1.308, 1.02], [-7.596, 1.308, 1.02], [-4.557, 1.308, 1.02], [0.0, 0.099, 1.087], [-6.076, 0.099, 1.087], [-3.038, 0.099, 1.087], [-1.519, 2.918, 1.897], [-7.596, 2.918, 1.897], [-4.557, 2.918, 1.897], [0.0, 2.961, 2.931], [-6.076, 2.961, 2.931], [-3.038, 2.961, 2.931], [0.0, 5.772, 3.02], [-6.076, 5.772, 3.02], [-3.038, 5.772, 3.02], [-7.596, 0.006, 4.054], [-4.557, 0.006, 4.054], [-1.519, 0.006, 4.054], [0.0, 2.826, 4.864], [-6.076, 2.826, 4.864], [-3.038, 2.826, 4.864], [-7.596, 1.616, 4.931], [-4.557, 1.616, 4.931], [-1.519, 1.616, 4.931], [-7.596, 4.233, 5.062], [-4.547, 4.232, 5.055], [-1.529, 4.233, 5.058], [-0.023, 3.047, 6.873], [-6.052, 3.042, 6.874], [-3.036, 3.04, 6.894], [-6.06, 5.643, 6.968], [-0.022, 5.63, 6.989], [-3.04, 5.646, 7.017], [-7.593, 4.446, 7.046], [-4.557, 4.436, 7.048], [-1.532, 4.43, 7.058], [-0.01, 1.452, 7.799], [-6.038, 1.447, 7.819], [-3.042, 1.459, 7.858], [-7.588, 1.47, 8.788], [-1.517, 1.498, 8.895], [-4.543, 1.509, 8.923], [-7.596, 4.269, 8.97], [-4.564, 4.339, 9.019], [-1.546, 4.317, 9.061], [-6.101, 4.287, 10.045], [-9.092, 4.287, 10.042], [-3.07, 4.419, 10.06], [-7.569, 1.412, 10.678], [-1.315, 1.329, 10.768], [-6.134, 0.134, 10.857], [-4.67, 1.428, 10.85], [-9.0, 0.105, 10.923], [-9.05, 2.672, 10.928], [-2.972, 0.254, 11.004], [-6.141, 2.698, 11.032], [-3.324, 2.952, 11.217], [-1.621, 1.645, 12.722], [-1.643, 4.615, 12.751], [-4.583, 0.702, 12.795], [-2.872, 3.16, 13.048], [-2.874, 0.238, 13.213], [-8.019, 1.71, 13.872], [-8.017, 4.648, 13.895], [-0.639, 4.652, 14.229], [-0.644, 1.677, 14.275], [-5.169, 3.268, 14.393], [-5.058, 0.427, 14.49], [-7.73, 3.181, 15.127], [-7.768, 0.286, 15.174], [-3.323, 4.752, 15.244], [-3.297, 1.765, 15.322], [-1.397, 3.201, 15.925], [-1.446, 0.293, 15.948], [-5.971, 1.741, 16.179], [-5.989, 4.72, 16.199], [-4.135, 3.225, 16.997], [-8.705, 1.758, 16.945], [-8.722, 4.647, 16.941], [-4.119, 0.309, 17.023], [-6.877, 0.31, 17.86], [-6.889, 3.22, 17.859], [-2.306, 1.757, 17.874], [-2.318, 4.661, 17.853], [-5.043, 1.768, 18.797], [-5.041, 4.666, 18.798], [-0.504, 3.208, 18.683], [-0.502, 0.305, 18.689], [-3.212, 3.215, 19.667], [-3.213, 0.31, 19.669], [-7.79, 4.658, 19.623], [-7.784, 1.761, 19.632], [-1.397, 4.663, 20.538], [-1.398, 1.76, 20.538], [-5.948, 0.304, 20.568], [-5.945, 3.217, 20.563], [-8.709, 0.299, 21.395], [-8.712, 3.216, 21.387], [-4.118, 1.764, 21.472], [-4.118, 4.669, 21.455], [-6.857, 1.748, 22.34], [-6.85, 4.663, 22.297], [-2.291, 3.218, 22.359], [-2.289, 0.316, 22.359]]}, "structure_relaxed_in_r2scan": {"lattice_angstrom": [[0.0, 5.808, 0.0], [-9.115, 0.0, 0.0], [-1.588, -1.149, 39.478]], "species": ["Cr", "Cr", "Cr", "Cr", "Cr", "Cr", "Cr", "Cr", "Cr", "Cr", "Cr", "Cr", "Cr", "O", "Ga", "Cr", "Cr", "O", "O", "O", "O", "Ga", "O", "O", "Ga", "O", "O", "O", "Ga", "Ga", "O", "Ga", "Ga", "Ga", "O", "O", "O", "O", "O", "O", "Ga", "Ga", "Ga", "Ga", "Ga", "Ga", "O", "O", "O", "O", "O", "O", "O", "O", "O", "O", "O", "O", "Ga", "Ga", "Ga", "Ga", "Ga", "Ga", "O", "O", "O", "O", "O", "O", "Ga", "Ga", "Ga", "Ga", "Ga", "Ga", "O", "O", "O", "O", "O", "O", "O", "O", "O", "O", "O", "O", "Ga", "Ga", "Ga", "Ga", "Ga", "Ga", "O", "O", "O", "O", "O", "O", "Ga", "Ga", "Ga", "Ga", "Ga", "Ga", "O", "O", "O", "O", "O", "O", "O", "O", "O", "O", "O", "O", "Ga", "Ga", "Ga", "Ga", "Ga", "Ga", "O", "O", "O", "O", "O", "O", "Ga", "Ga", "Ga", "Ga", "Ga", "O", "Ga", "O", "O", "O", "O", "O", "O", "O", "O", "Ga", "Cr", "O", "O", "Cr", "Cr", "Ga", "Cr", "Cr", "Cr", "Cr", "Cr", "Cr", "Cr", "Cr", "Cr", "Cr", "Cr", "Cr", "Cr", "Cr", "Cr", "Cr", "Cr", "Cr", "Cr", "Cr", "Cr", "Cr", "Cr", "Cr", "Cr", "Cr", "Cr", "Cr", "Cr", "Cr", "Cr", "Cr", "Cr", "Cr", "Cr", "Cr", "Cr"], "cartesian_positions_angstrom": [[-8.064, 2.916, -16.366], [-7.993, 0.019, -16.305], [-3.453, 4.337, -16.223], [-3.464, 1.452, -16.194], [-1.595, 0.01, -15.478], [-6.169, 4.318, -15.581], [-6.19, 1.478, -15.53], [-1.642, 2.914, -15.416], [-4.264, 5.791, -14.584], [-8.941, 1.563, -14.454], [-8.994, 4.244, -14.455], [-4.337, 2.918, -14.38], [-7.003, 2.954, -13.916], [-0.946, 0.007, -13.672], [-6.991, 5.689, -13.731], [-2.178, 1.537, -13.578], [-2.289, 4.356, -13.558], [-8.705, 2.908, -13.038], [-3.373, 0.068, -12.886], [-3.218, 2.907, -12.835], [-5.733, 2.866, -12.671], [-5.17, 0.994, -12.552], [-1.529, 1.648, -11.19], [-1.538, 4.251, -11.175], [-9.07, 2.961, -10.992], [-7.608, 4.307, -10.901], [-7.555, 1.708, -10.881], [-4.576, 1.498, -10.842], [-3.042, 2.953, -10.81], [-6.133, 3.082, -10.721], [-4.545, 4.176, -10.732], [-1.504, 0.052, -10.181], [-7.608, 0.104, -9.99], [-4.526, 5.747, -9.806], [-0.059, 0.076, -9.027], [-2.919, 0.039, -8.977], [-0.034, 2.931, -8.96], [-6.108, 0.055, -8.913], [-3.016, 2.86, -8.892], [-6.084, 2.904, -8.819], [-7.651, 2.932, -7.875], [-1.498, 2.93, -7.862], [-4.541, 2.921, -7.837], [-0.015, 5.753, -7.061], [-3.0, 5.749, -7.028], [-6.097, 5.73, -7.013], [-4.532, 4.556, -7.006], [-7.63, 4.534, -6.97], [-1.508, 4.52, -6.94], [-7.626, 1.344, -6.878], [-4.538, 1.334, -6.87], [-1.51, 1.345, -6.864], [-3.037, 0.16, -5.034], [0.002, 0.162, -5.033], [-6.076, 0.157, -5.045], [-3.038, 2.77, -4.931], [0.0, 2.77, -4.931], [-6.076, 2.77, -4.931], [-1.519, 1.561, -4.864], [-7.596, 1.561, -4.864], [-4.557, 1.561, -4.864], [-3.038, 4.38, -4.054], [0.0, 4.38, -4.054], [-6.076, 4.38, -4.054], [-1.519, 4.423, -3.02], [-7.596, 4.423, -3.02], [-4.557, 4.423, -3.02], [-1.519, 1.426, -2.931], [-7.596, 1.426, -2.931], [-4.557, 1.426, -2.931], [0.0, 1.469, -1.897], [-6.076, 1.469, -1.897], [-3.038, 1.469, -1.897], [-1.519, 4.288, -1.087], [-7.596, 4.288, -1.087], [-4.557, 4.288, -1.087], [0.0, 3.079, -1.02], [-6.076, 3.079, -1.02], [-3.038, 3.079, -1.02], [0.0, 5.69, -0.913], [-6.076, 5.69, -0.913], [-3.038, 5.69, -0.913], [-1.519, 4.504, 0.913], [-7.596, 4.504, 0.913], [-4.557, 4.504, 0.913], [-1.519, 1.308, 1.02], [-7.596, 1.308, 1.02], [-4.557, 1.308, 1.02], [0.0, 0.099, 1.087], [-6.076, 0.099, 1.087], [-3.038, 0.099, 1.087], [-1.519, 2.918, 1.897], [-7.596, 2.918, 1.897], [-4.557, 2.918, 1.897], [0.0, 2.961, 2.931], [-6.076, 2.961, 2.931], [-3.038, 2.961, 2.931], [0.0, 5.772, 3.02], [-6.076, 5.772, 3.02], [-3.038, 5.772, 3.02], [-7.596, 0.006, 4.054], [-4.557, 0.006, 4.054], [-1.519, 0.006, 4.054], [0.0, 2.826, 4.864], [-6.076, 2.826, 4.864], [-3.038, 2.826, 4.864], [-7.596, 1.616, 4.931], [-4.557, 1.616, 4.931], [-1.519, 1.616, 4.931], [-7.593, 4.226, 5.04], [-4.546, 4.224, 5.034], [-1.526, 4.225, 5.035], [-0.021, 3.045, 6.857], [-6.05, 3.041, 6.858], [-3.032, 3.037, 6.878], [-6.053, 5.641, 6.944], [-0.018, 5.635, 6.96], [-3.033, 5.647, 6.987], [-7.59, 4.447, 7.038], [-4.548, 4.432, 7.05], [-1.526, 4.429, 7.06], [-0.012, 1.448, 7.802], [-6.034, 1.441, 7.815], [-3.032, 1.451, 7.86], [-7.585, 1.472, 8.767], [-1.512, 1.494, 8.889], [-4.538, 1.503, 8.9], [-7.596, 4.276, 8.941], [-4.548, 4.33, 9.003], [-1.542, 4.316, 9.036], [-6.098, 4.292, 10.02], [-9.089, 4.303, 10.029], [-3.058, 4.4, 10.071], [-7.571, 1.42, 10.665], [-1.332, 1.359, 10.794], [-6.142, 0.142, 10.795], [-4.66, 1.426, 10.844], [-9.006, 0.123, 10.883], [-9.044, 2.686, 10.898], [-2.973, 0.244, 10.974], [-6.13, 2.701, 10.977], [-3.254, 2.922, 11.213], [-1.577, 1.571, 12.731], [-1.672, 4.627, 12.813], [-4.615, 0.781, 12.736], [-2.864, 3.121, 13.131], [-2.92, 0.267, 13.183], [-8.041, 1.716, 13.893], [-8.03, 4.649, 13.947], [-0.671, 4.629, 14.274], [-0.701, 1.689, 14.366], [-5.178, 3.293, 14.404], [-4.987, 0.438, 14.464], [-7.788, 3.16, 15.112], [-7.822, 0.302, 15.141], [-3.326, 4.734, 15.307], [-3.332, 1.73, 15.347], [-1.402, 3.19, 16.004], [-1.442, 0.285, 16.007], [-6.0, 1.745, 16.162], [-6.014, 4.728, 16.208], [-4.172, 3.22, 17.014], [-8.735, 1.758, 16.976], [-8.741, 4.656, 16.968], [-4.131, 0.3, 17.049], [-6.902, 0.307, 17.848], [-6.926, 3.217, 17.877], [-2.34, 1.753, 17.887], [-2.346, 4.657, 17.908], [-5.079, 1.768, 18.777], [-5.082, 4.666, 18.801], [-0.535, 3.206, 18.71], [-0.531, 0.302, 18.714], [-3.246, 3.211, 19.644], [-3.239, 0.307, 19.664], [-7.819, 4.659, 19.613], [-7.812, 1.766, 19.636], [-1.411, 4.663, 20.539], [-1.422, 1.758, 20.502], [-5.965, 0.298, 20.529], [-5.96, 3.215, 20.533], [-8.722, 0.298, 21.367], [-8.711, 3.209, 21.352], [-4.144, 1.76, 21.424], [-4.137, 4.662, 21.424], [-6.88, 1.745, 22.295], [-6.843, 4.659, 22.224], [-2.31, 3.212, 22.292], [-2.316, 0.309, 22.307]]}}, {"contact_face": "(110)", "contact_strains_percent": [2.6, 1.2], "area_angstrom2": 70.6, "formula": "Cr84Ga60O90", "electron_barrier_eV": 0.45, "hole_barrier_eV": 3.73, "interface_energy_J_per_m2": 2.49, "rough_electron_barriers_at_the_semiconductors_upper_and_lower_faces_from_the_field_in_its_middle_eV": [0.6, 0.3], "k_mesh": [6, 2, 1], "largest_force_eV_per_angstrom": 0.146, "relaxation_settled": true, "thickest_mixed_layer_angstrom": 0.0, "contact_atoms": 84, "contact_atoms_over_3.6_angstrom_from_the_semiconductors": 51, "structure_from_the_learned_potential": {"lattice_angstrom": [[0.0, 5.808, 0.0], [-12.153, 0.0, 0.0], [1.4, 1.56, 36.969]], "species": ["Cr", "Cr", "Cr", "Cr", "Cr", "Cr", "Cr", "Cr", "Cr", "Cr", "Cr", "Cr", "Cr", "Cr", "Cr", "Cr", "Cr", "Cr", "Cr", "Cr", "Cr", "Cr", "Cr", "Cr", "O", "O", "O", "O", "O", "Ga", "Ga", "Ga", "Ga", "Ga", "Ga", "O", "O", "O", "O", "O", "O", "O", "O", "Ga", "Ga", "Ga", "Ga", "Ga", "Ga", "Ga", "Ga", "O", "O", "O", "O", "O", "O", "O", "O", "O", "O", "O", "O", "O", "O", "O", "O", "Ga", "Ga", "Ga", "Ga", "Ga", "Ga", "Ga", "Ga", "O", "O", "O", "O", "O", "O", "O", "O", "Ga", "Ga", "Ga", "Ga", "Ga", "Ga", "Ga", "Ga", "O", "O", "O", "O", "O", "O", "O", "O", "O", "O", "O", "O", "O", "O", "O", "O", "Ga", "Ga", "Ga", "Ga", "Ga", "Ga", "Ga", "Ga", "O", "O", "O", "O", "O", "O", "O", "O", "Ga", "Ga", "Ga", "Ga", "Ga", "Ga", "Ga", "Ga", "O", "O", "O", "O", "O", "O", "O", "O", "O", "O", "O", "O", "O", "O", "O", "Ga", "O", "Ga", "Ga", "Ga", "Ga", "Ga", "Ga", "Ga", "O", "O", "O", "O", "O", "O", "O", "O", "Ga", "Ga", "Ga", "Ga", "Ga", "Ga", "O", "O", "O", "O", "O", "Cr", "Cr", "Cr", "Cr", "Cr", "Cr", "Cr", "Cr", "Cr", "Cr", "Cr", "Cr", "Cr", "Cr", "Cr", "Cr", "Cr", "Cr", "Cr", "Cr", "Cr", "Cr", "Cr", "Cr", "Cr", "Cr", "Cr", "Cr", "Cr", "Cr", "Cr", "Cr", "Cr", "Cr", "Cr", "Cr", "Cr", "Cr", "Cr", "Cr", "Cr", "Cr", "Cr", "Cr", "Cr", "Cr", "Cr", "Cr", "Cr", "Cr", "Cr", "Cr", "Cr", "Cr", "Cr", "Cr", "Cr", "Cr", "Cr", "Cr"], "cartesian_positions_angstrom": [[-1.73, 0.505, -14.563], [-7.793, 1.904, -14.578], [-9.886, 3.338, -14.565], [-9.851, 0.431, -14.557], [-7.84, 4.795, -14.555], [-1.751, 3.384, -14.536], [-5.776, 0.451, -14.511], [-3.77, 4.814, -14.496], [-11.849, 4.802, -14.511], [-11.89, 1.928, -14.491], [-5.769, 3.351, -14.465], [-3.745, 1.926, -14.452], [-1.65, 4.986, -12.68], [-9.775, 1.77, -12.68], [-7.919, 3.33, -12.681], [-7.822, 0.443, -12.657], [-11.823, 0.555, -12.589], [-5.881, 4.768, -12.554], [-11.95, 3.47, -12.565], [-9.851, 4.709, -12.558], [-3.696, 0.451, -12.539], [-3.546, 3.346, -12.482], [-5.874, 1.888, -12.486], [-1.647, 1.795, -12.425], [-1.674, 3.563, -11.536], [-6.542, 3.356, -11.477], [-4.4, 4.791, -11.324], [-4.392, 1.859, -11.279], [-10.758, 1.509, -10.944], [-9.463, 3.16, -10.688], [-7.567, 0.285, -10.255], [-10.5, 5.494, -10.157], [-0.425, 1.477, -10.156], [-2.956, 1.384, -10.104], [-4.857, 4.765, -9.516], [-11.994, 0.061, -9.08], [-9.015, 0.058, -9.06], [-6.189, 0.128, -9.009], [-3.355, 5.785, -8.987], [-9.084, 2.882, -8.904], [-0.013, 2.86, -8.907], [-5.866, 3.164, -8.881], [-3.092, 2.845, -8.853], [-7.486, 3.004, -7.922], [-1.523, 3.002, -7.835], [-10.628, 2.907, -7.821], [-4.531, 2.858, -7.639], [-12.13, -0.029, -7.121], [-9.1, 5.771, -7.106], [-3.03, 5.766, -7.054], [-6.147, -0.025, -7.027], [-10.624, 4.546, -7.051], [-1.51, 4.595, -7.012], [-7.61, 4.546, -6.956], [-4.563, 4.558, -6.982], [-1.534, 1.363, -6.94], [-7.56, 1.416, -6.934], [-10.612, 1.334, -6.892], [-4.581, 1.277, -6.816], [-3.02, 0.154, -5.067], [0.002, 0.152, -5.096], [-9.102, 0.155, -5.094], [-6.099, 0.155, -5.056], [-3.038, 2.77, -4.931], [0.0, 2.77, -4.931], [-9.115, 2.77, -4.931], [-6.076, 2.77, -4.931], [-1.519, 1.561, -4.864], [-10.634, 1.561, -4.864], [-7.596, 1.561, -4.864], [-4.557, 1.561, -4.864], [-3.038, 4.38, -4.054], [0.0, 4.38, -4.054], [-9.115, 4.38, -4.054], [-6.076, 4.38, -4.054], [-1.519, 4.423, -3.02], [-10.634, 4.423, -3.02], [-7.596, 4.423, -3.02], [-4.557, 4.423, -3.02], [-1.519, 1.426, -2.931], [-10.634, 1.426, -2.931], [-7.596, 1.426, -2.931], [-4.557, 1.426, -2.931], [0.0, 1.469, -1.897], [-9.115, 1.469, -1.897], [-6.076, 1.469, -1.897], [-3.038, 1.469, -1.897], [-1.519, 4.288, -1.087], [-10.634, 4.288, -1.087], [-7.596, 4.288, -1.087], [-4.557, 4.288, -1.087], [0.0, 3.079, -1.02], [-9.115, 3.079, -1.02], [-6.076, 3.079, -1.02], [-3.038, 3.079, -1.02], [0.0, 5.69, -0.913], [-9.115, 5.69, -0.913], [-6.076, 5.69, -0.913], [-3.038, 5.69, -0.913], [-1.519, 4.504, 0.913], [-10.634, 4.504, 0.913], [-7.596, 4.504, 0.913], [-4.557, 4.504, 0.913], [-1.519, 1.308, 1.02], [-10.634, 1.308, 1.02], [-7.596, 1.308, 1.02], [-4.557, 1.308, 1.02], [0.0, 0.099, 1.087], [-9.115, 0.099, 1.087], [-6.076, 0.099, 1.087], [-3.038, 0.099, 1.087], [-1.519, 2.918, 1.897], [-10.634, 2.918, 1.897], [-7.596, 2.918, 1.897], [-4.557, 2.918, 1.897], [0.0, 2.961, 2.931], [-9.115, 2.961, 2.931], [-6.076, 2.961, 2.931], [-3.038, 2.961, 2.931], [0.0, 5.772, 3.02], [-9.115, 5.772, 3.02], [-6.076, 5.772, 3.02], [-3.038, 5.772, 3.02], [-10.634, 0.006, 4.054], [-7.596, 0.006, 4.054], [-4.557, 0.006, 4.054], [-1.519, 0.006, 4.054], [0.0, 2.826, 4.864], [-9.115, 2.826, 4.864], [-6.076, 2.826, 4.864], [-3.038, 2.826, 4.864], [-10.634, 1.616, 4.931], [-7.596, 1.616, 4.931], [-4.557, 1.616, 4.931], [-1.519, 1.616, 4.931], [-10.644, 4.227, 5.045], [-7.557, 4.224, 5.072], [-4.565, 4.234, 5.104], [-1.531, 4.24, 5.089], [-9.104, 2.986, 6.841], [-9.116, 5.584, 6.833], [-0.004, 3.118, 6.852], [-3.049, 3.03, 6.936], [-6.068, 3.002, 6.941], [-3.026, 5.628, 6.977], [0.0, 5.736, 6.98], [-10.676, 4.485, 7.007], [-6.076, 5.536, 7.181], [-7.618, 4.34, 7.082], [-1.503, 4.467, 7.106], [-4.527, 4.39, 7.142], [-9.089, 1.342, 7.69], [-12.024, 1.555, 7.786], [-3.056, 1.414, 7.813], [-6.097, 1.434, 7.86], [-1.46, 1.541, 8.778], [-10.487, 1.736, 8.852], [-7.65, 1.22, 8.874], [-4.568, 1.401, 8.928], [-10.739, 4.512, 8.942], [-7.954, 4.075, 9.001], [-1.434, 4.31, 9.112], [-4.264, 4.364, 9.166], [-9.568, 3.296, 9.731], [-7.512, 5.532, 10.064], [-12.119, 4.898, 10.152], [-4.827, 5.811, 10.202], [-2.844, 3.701, 10.215], [-1.103, 1.398, 10.556], [-3.111, 0.534, 11.193], [-9.076, 4.907, 11.212], [-9.011, 2.142, 11.23], [-11.19, 3.412, 11.246], [-6.336, 3.404, 11.494], [-6.27, 5.174, 12.346], [-2.467, 2.187, 12.378], [-8.353, 0.6, 12.421], [-8.189, 3.498, 12.464], [-10.522, 4.908, 12.459], [-10.472, 2.025, 12.468], [-2.314, 5.054, 12.483], [-4.453, 3.512, 12.498], [-0.219, 0.399, 12.511], [-0.481, 3.364, 12.518], [-6.316, 1.968, 12.621], [-4.4, 0.604, 12.627], [-10.462, 3.457, 14.362], [-8.404, 4.922, 14.396], [-0.387, 2.002, 14.403], [-4.396, 4.918, 14.434], [-8.438, 2.022, 14.426], [-2.342, 0.556, 14.447], [-10.439, 0.567, 14.434], [-0.344, 4.882, 14.456], [-4.368, 2.04, 14.472], [-2.404, 3.476, 14.473], [-6.412, 3.474, 14.48], [-6.428, 0.549, 14.515], [-6.42, 2.02, 16.462], [-8.458, 3.466, 16.415], [-2.363, 2.015, 16.446], [-4.395, 3.471, 16.466], [-6.42, 4.931, 16.441], [-8.454, 0.56, 16.438], [-10.475, 2.003, 16.409], [-0.33, 3.46, 16.424], [-2.37, 4.912, 16.448], [-4.378, 0.568, 16.461], [-10.462, 4.92, 16.414], [-0.34, 0.553, 16.439], [-6.422, 3.463, 18.451], [-8.447, 4.915, 18.438], [-2.357, 3.464, 18.453], [-4.389, 4.916, 18.454], [-6.416, 0.558, 18.449], [-8.452, 2.01, 18.435], [-10.478, 3.462, 18.438], [-0.345, 4.918, 18.441], [-2.362, 0.561, 18.454], [-4.385, 2.013, 18.455], [-10.476, 0.559, 18.436], [-0.342, 2.014, 18.441], [-6.409, 4.909, 20.45], [-8.456, 0.553, 20.427], [-2.372, 4.922, 20.479], [-4.382, 0.563, 20.468], [-6.416, 2.006, 20.435], [-8.459, 3.461, 20.434], [-10.483, 4.922, 20.437], [-0.342, 0.566, 20.45], [-2.367, 2.018, 20.462], [-4.368, 3.456, 20.467], [-10.471, 2.016, 20.43], [-0.346, 3.468, 20.468]]}, "structure_relaxed_in_r2scan": {"lattice_angstrom": [[0.0, 5.808, 0.0], [-12.153, 0.0, 0.0], [1.417, 1.58, 36.894]], "species": ["Cr", "Cr", "Cr", "Cr", "Cr", "Cr", "Cr", "Cr", "Cr", "Cr", "Cr", "Cr", "Cr", "Cr", "Cr", "Cr", "Cr", "Cr", "Cr", "Cr", "Cr", "Cr", "Cr", "Cr", "O", "O", "O", "O", "O", "Ga", "Ga", "Ga", "Ga", "Ga", "Ga", "O", "O", "O", "O", "O", "O", "O", "O", "Ga", "Ga", "Ga", "Ga", "Ga", "Ga", "Ga", "Ga", "O", "O", "O", "O", "O", "O", "O", "O", "O", "O", "O", "O", "O", "O", "O", "O", "Ga", "Ga", "Ga", "Ga", "Ga", "Ga", "Ga", "Ga", "O", "O", "O", "O", "O", "O", "O", "O", "Ga", "Ga", "Ga", "Ga", "Ga", "Ga", "Ga", "Ga", "O", "O", "O", "O", "O", "O", "O", "O", "O", "O", "O", "O", "O", "O", "O", "O", "Ga", "Ga", "Ga", "Ga", "Ga", "Ga", "Ga", "Ga", "O", "O", "O", "O", "O", "O", "O", "O", "Ga", "Ga", "Ga", "Ga", "Ga", "Ga", "Ga", "Ga", "O", "O", "O", "O", "O", "O", "O", "O", "O", "O", "O", "O", "O", "O", "O", "Ga", "O", "Ga", "Ga", "Ga", "Ga", "Ga", "Ga", "Ga", "O", "O", "O", "O", "O", "O", "O", "O", "Ga", "Ga", "Ga", "Ga", "Ga", "Ga", "O", "O", "O", "O", "O", "Cr", "Cr", "Cr", "Cr", "Cr", "Cr", "Cr", "Cr", "Cr", "Cr", "Cr", "Cr", "Cr", "Cr", "Cr", "Cr", "Cr", "Cr", "Cr", "Cr", "Cr", "Cr", "Cr", "Cr", "Cr", "Cr", "Cr", "Cr", "Cr", "Cr", "Cr", "Cr", "Cr", "Cr", "Cr", "Cr", "Cr", "Cr", "Cr", "Cr", "Cr", "Cr", "Cr", "Cr", "Cr", "Cr", "Cr", "Cr", "Cr", "Cr", "Cr", "Cr", "Cr", "Cr", "Cr", "Cr", "Cr", "Cr", "Cr", "Cr"], "cartesian_positions_angstrom": [[-1.779, 0.488, -14.555], [-7.827, 1.894, -14.573], [-9.908, 3.324, -14.552], [-9.877, 0.435, -14.536], [-7.862, 4.788, -14.564], [-1.786, 3.374, -14.556], [-5.791, 0.45, -14.536], [-3.788, 4.801, -14.524], [-11.909, 4.794, -14.527], [-11.93, 1.917, -14.491], [-5.782, 3.357, -14.477], [-3.786, 1.912, -14.497], [-1.713, 4.961, -12.659], [-9.802, 1.773, -12.671], [-7.931, 3.327, -12.678], [-7.792, 0.459, -12.66], [-11.871, 0.556, -12.594], [-5.872, 4.755, -12.578], [-12.019, 3.456, -12.603], [-9.948, 4.707, -12.582], [-3.775, 0.466, -12.534], [-3.6, 3.316, -12.496], [-5.888, 1.876, -12.498], [-1.688, 1.726, -12.4], [-1.712, 3.51, -11.563], [-6.556, 3.366, -11.486], [-4.412, 4.777, -11.329], [-4.434, 1.859, -11.271], [-10.709, 1.555, -10.914], [-9.4, 3.204, -10.689], [-7.578, 0.339, -10.238], [-10.476, 5.503, -10.179], [-0.392, 1.483, -10.196], [-2.957, 1.336, -10.128], [-4.896, 4.78, -9.542], [-11.975, 0.084, -9.056], [-9.014, 0.06, -9.015], [-6.188, 0.142, -8.963], [-3.38, 5.752, -8.958], [-9.065, 2.9, -8.873], [-0.011, 2.861, -8.893], [-5.868, 3.191, -8.847], [-3.081, 2.804, -8.834], [-7.484, 3.011, -7.892], [-1.517, 2.991, -7.842], [-10.622, 2.911, -7.833], [-4.513, 2.864, -7.64], [-12.127, -0.033, -7.137], [-9.107, 5.765, -7.103], [-3.034, 5.751, -7.05], [-6.136, -0.03, -7.016], [-10.628, 4.537, -7.011], [-1.509, 4.583, -6.997], [-7.606, 4.548, -6.91], [-4.558, 4.539, -6.898], [-1.532, 1.356, -6.909], [-7.554, 1.417, -6.896], [-10.612, 1.342, -6.866], [-4.578, 1.283, -6.795], [-3.018, 0.162, -5.035], [0.002, 0.158, -5.065], [-9.106, 0.163, -5.061], [-6.096, 0.166, -5.022], [-3.038, 2.77, -4.931], [0.0, 2.77, -4.931], [-9.115, 2.77, -4.931], [-6.076, 2.77, -4.931], [-1.519, 1.561, -4.864], [-10.634, 1.561, -4.864], [-7.596, 1.561, -4.864], [-4.557, 1.561, -4.864], [-3.038, 4.38, -4.054], [0.0, 4.38, -4.054], [-9.115, 4.38, -4.054], [-6.076, 4.38, -4.054], [-1.519, 4.423, -3.02], [-10.634, 4.423, -3.02], [-7.596, 4.423, -3.02], [-4.557, 4.423, -3.02], [-1.519, 1.426, -2.931], [-10.634, 1.426, -2.931], [-7.596, 1.426, -2.931], [-4.557, 1.426, -2.931], [0.0, 1.469, -1.897], [-9.115, 1.469, -1.897], [-6.076, 1.469, -1.897], [-3.038, 1.469, -1.897], [-1.519, 4.288, -1.087], [-10.634, 4.288, -1.087], [-7.596, 4.288, -1.087], [-4.557, 4.288, -1.087], [0.0, 3.079, -1.02], [-9.115, 3.079, -1.02], [-6.076, 3.079, -1.02], [-3.038, 3.079, -1.02], [0.0, 5.69, -0.913], [-9.115, 5.69, -0.913], [-6.076, 5.69, -0.913], [-3.038, 5.69, -0.913], [-1.519, 4.504, 0.913], [-10.634, 4.504, 0.913], [-7.596, 4.504, 0.913], [-4.557, 4.504, 0.913], [-1.519, 1.308, 1.02], [-10.634, 1.308, 1.02], [-7.596, 1.308, 1.02], [-4.557, 1.308, 1.02], [0.0, 0.099, 1.087], [-9.115, 0.099, 1.087], [-6.076, 0.099, 1.087], [-3.038, 0.099, 1.087], [-1.519, 2.918, 1.897], [-10.634, 2.918, 1.897], [-7.596, 2.918, 1.897], [-4.557, 2.918, 1.897], [0.0, 2.961, 2.931], [-9.115, 2.961, 2.931], [-6.076, 2.961, 2.931], [-3.038, 2.961, 2.931], [0.0, 5.772, 3.02], [-9.115, 5.772, 3.02], [-6.076, 5.772, 3.02], [-3.038, 5.772, 3.02], [-10.634, 0.006, 4.054], [-7.596, 0.006, 4.054], [-4.557, 0.006, 4.054], [-1.519, 0.006, 4.054], [0.0, 2.826, 4.864], [-9.115, 2.826, 4.864], [-6.076, 2.826, 4.864], [-3.038, 2.826, 4.864], [-10.634, 1.616, 4.931], [-7.596, 1.616, 4.931], [-4.557, 1.616, 4.931], [-1.519, 1.616, 4.931], [-10.64, 4.218, 5.014], [-7.558, 4.217, 5.04], [-4.563, 4.222, 5.065], [-1.527, 4.227, 5.051], [-9.1, 3.001, 6.811], [-9.119, 5.6, 6.809], [0.003, 3.106, 6.83], [-3.043, 3.016, 6.903], [-6.064, 3.004, 6.912], [-3.016, 5.621, 6.932], [0.007, 5.729, 6.921], [-10.673, 4.486, 7.013], [-6.068, 5.546, 7.113], [-7.617, 4.357, 7.081], [-1.496, 4.459, 7.124], [-4.517, 4.39, 7.149], [-9.072, 1.357, 7.686], [-12.006, 1.533, 7.771], [-3.027, 1.398, 7.803], [-6.07, 1.433, 7.847], [-1.428, 1.481, 8.747], [-10.477, 1.756, 8.819], [-7.626, 1.232, 8.835], [-4.541, 1.376, 8.895], [-10.78, 4.521, 8.931], [-7.98, 4.111, 8.97], [-1.455, 4.296, 9.083], [-4.276, 4.351, 9.116], [-9.596, 3.34, 9.749], [-7.5, 5.548, 10.07], [-12.172, 4.932, 10.18], [-4.831, 5.779, 10.2], [-2.874, 3.641, 10.214], [-1.094, 1.478, 10.572], [-3.117, 0.511, 11.205], [-9.101, 4.895, 11.201], [-9.011, 2.167, 11.213], [-11.198, 3.42, 11.272], [-6.318, 3.457, 11.512], [-6.298, 5.257, 12.303], [-2.533, 2.23, 12.324], [-8.443, 0.598, 12.403], [-8.234, 3.516, 12.477], [-10.505, 4.936, 12.468], [-10.451, 2.068, 12.475], [-2.36, 5.062, 12.487], [-4.491, 3.491, 12.51], [-0.193, 0.415, 12.504], [-0.47, 3.408, 12.553], [-6.378, 2.007, 12.606], [-4.432, 0.588, 12.608], [-10.446, 3.44, 14.39], [-8.422, 4.925, 14.423], [-0.382, 2.026, 14.406], [-4.422, 4.937, 14.433], [-8.448, 2.031, 14.446], [-2.35, 0.545, 14.422], [-10.448, 0.551, 14.43], [-0.358, 4.898, 14.439], [-4.394, 2.058, 14.461], [-2.416, 3.475, 14.464], [-6.437, 3.462, 14.491], [-6.462, 0.553, 14.502], [-6.433, 2.024, 16.442], [-8.475, 3.47, 16.414], [-2.383, 2.036, 16.422], [-4.416, 3.473, 16.448], [-6.433, 4.94, 16.438], [-8.478, 0.565, 16.45], [-10.5, 2.021, 16.411], [-0.348, 3.455, 16.409], [-2.391, 4.932, 16.415], [-4.395, 0.57, 16.429], [-10.49, 4.93, 16.423], [-0.357, 0.551, 16.423], [-6.45, 3.472, 18.412], [-8.461, 4.931, 18.409], [-2.378, 3.471, 18.399], [-4.402, 4.934, 18.406], [-6.435, 0.566, 18.399], [-8.473, 2.022, 18.392], [-10.488, 3.46, 18.393], [-0.374, 4.928, 18.396], [-2.383, 0.568, 18.414], [-4.41, 2.032, 18.408], [-10.502, 0.558, 18.399], [-0.363, 2.026, 18.397], [-6.425, 4.928, 20.393], [-8.473, 0.555, 20.364], [-2.397, 4.933, 20.398], [-4.411, 0.566, 20.388], [-6.441, 2.023, 20.368], [-8.48, 3.453, 20.391], [-10.5, 4.938, 20.376], [-0.358, 0.581, 20.376], [-2.378, 2.028, 20.369], [-4.4, 3.46, 20.38], [-10.482, 2.036, 20.374], [-0.355, 3.476, 20.379]]}}, {"contact_face": "(211)", "contact_strains_percent": [3.9, -1.0], "area_angstrom2": 70.6, "formula": "Cr74Ga71O109", "electron_barrier_eV": 0.33, "hole_barrier_eV": 3.86, "interface_energy_J_per_m2": 1.94, "rough_electron_barriers_at_the_semiconductors_upper_and_lower_faces_from_the_field_in_its_middle_eV": [0.56, 0.09], "k_mesh": [4, 4, 1], "largest_force_eV_per_angstrom": 0.028, "relaxation_settled": true, "thickest_mixed_layer_angstrom": 0.0, "contact_atoms": 74, "contact_atoms_over_3.6_angstrom_from_the_semiconductors": 40, "structure_from_the_learned_potential": {"lattice_angstrom": [[3.038, 5.808, 0.0], [-9.115, 5.808, 0.0], [2.968, 0.323, 39.954]], "species": ["Cr", "Cr", "Cr", "Cr", "Cr", "Cr", "Cr", "Cr", "Cr", "Cr", "Cr", "Cr", "Cr", "Cr", "Cr", "Cr", "Cr", "Cr", "Cr", "Cr", "Cr", "O", "O", "Ga", "Ga", "O", "Ga", "Ga", "O", "O", "O", "O", "O", "O", "O", "O", "Ga", "O", "O", "O", "Ga", "Ga", "Ga", "Ga", "Ga", "Ga", "Ga", "O", "O", "O", "O", "O", "O", "O", "O", "Ga", "Ga", "Ga", "Ga", "Ga", "Ga", "Ga", "Ga", "O", "O", "O", "O", "O", "O", "O", "O", "O", "O", "O", "O", "O", "O", "O", "O", "Ga", "Ga", "Ga", "Ga", "Ga", "Ga", "Ga", "Ga", "O", "O", "O", "O", "O", "O", "O", "O", "Ga", "Ga", "Ga", "Ga", "Ga", "Ga", "Ga", "Ga", "O", "O", "O", "O", "O", "O", "O", "O", "O", "O", "O", "O", "O", "O", "O", "O", "Ga", "Ga", "Ga", "Ga", "Ga", "Ga", "Ga", "Ga", "O", "O", "O", "O", "O", "O", "O", "O", "Ga", "Ga", "Ga", "Ga", "Ga", "Ga", "Ga", "Ga", "O", "O", "O", "O", "O", "O", "O", "O", "O", "O", "O", "O", "O", "O", "O", "O", "Ga", "Ga", "Ga", "Ga", "Ga", "Ga", "Ga", "Ga", "O", "O", "O", "O", "O", "O", "O", "O", "Ga", "Ga", "Ga", "Ga", "Ga", "Ga", "O", "Ga", "Ga", "O", "O", "O", "O", "O", "O", "O", "O", "O", "O", "Ga", "Ga", "O", "O", "O", "O", "Ga", "Cr", "Cr", "Cr", "Cr", "Cr", "Cr", "Cr", "Cr", "Cr", "Cr", "Cr", "Cr", "Cr", "Cr", "Cr", "Cr", "Cr", "Cr", "Cr", "Cr", "Cr", "Cr", "Cr", "Cr", "Cr", "Cr", "Cr", "Cr", "Cr", "Cr", "Cr", "Cr", "Cr", "Cr", "Cr", "Cr", "Cr", "Cr", "Cr", "Cr", "Cr", "Cr", "Cr", "Cr", "Cr", "Cr", "Cr", "Cr", "Cr", "Cr", "Cr", "Cr", "Cr"], "cartesian_positions_angstrom": [[-5.983, 6.352, -16.75], [-6.419, 8.857, -16.707], [-5.534, 3.857, -16.693], [-1.257, 2.193, -16.665], [2.214, 5.502, -16.669], [-2.034, 7.184, -16.66], [-1.615, 4.679, -16.604], [-8.074, 6.803, -15.685], [-3.755, 5.177, -15.594], [-4.633, 10.159, -15.608], [-4.185, 7.652, -15.601], [-3.298, 2.657, -15.397], [0.19, 5.954, -15.405], [0.679, 3.383, -15.414], [-6.142, 8.077, -14.563], [-5.916, 5.693, -14.51], [-2.431, 8.846, -14.5], [-1.392, 3.937, -14.45], [-0.927, 1.397, -14.459], [-2.006, 6.434, -14.392], [-6.599, 10.498, -14.389], [-0.568, 5.503, -13.743], [-0.11, 2.887, -13.534], [-3.83, 4.377, -13.162], [-7.772, 6.936, -13.058], [-0.368, 0.247, -13.066], [-4.36, 7.053, -13.0], [-4.28, 10.138, -12.978], [-6.028, 9.162, -12.954], [-3.196, 8.607, -12.682], [-2.879, 5.934, -12.667], [-7.675, 7.415, -11.174], [-4.7, 7.398, -11.062], [-4.447, 4.227, -11.088], [-4.533, 10.115, -11.009], [-1.495, 1.666, -10.956], [-6.142, 8.848, -10.913], [-1.547, 4.179, -10.952], [1.428, 4.19, -10.92], [-1.382, 7.48, -10.905], [-2.884, 8.665, -10.811], [-0.068, 2.993, -10.753], [-2.95, 2.858, -10.626], [-1.51, 5.822, -10.094], [1.501, 5.843, -10.07], [-4.55, 5.815, -10.048], [-7.607, 5.889, -10.004], [-3.035, 5.896, -9.048], [-0.014, 0.046, -9.029], [-6.071, 5.856, -9.038], [-0.008, 5.85, -9.016], [-6.084, 8.689, -8.986], [-3.031, 8.742, -8.942], [0.007, 2.861, -8.856], [-3.03, 2.95, -8.775], [-4.575, 8.737, -7.902], [1.55, 2.94, -7.858], [-4.586, 2.935, -7.8], [-1.486, 2.94, -7.769], [0.008, 5.754, -7.054], [-3.041, 5.763, -7.054], [-6.074, 11.56, -7.044], [-6.084, 5.764, -7.04], [-4.559, 10.351, -7.05], [1.535, 4.543, -7.004], [-4.574, 4.571, -7.009], [-1.513, 4.569, -6.974], [-4.561, 7.166, -6.923], [-7.578, 7.149, -6.914], [-1.539, 7.149, -6.89], [-1.509, 1.328, -6.879], [-3.053, 5.963, -5.07], [0.003, 5.962, -5.069], [-6.079, 5.961, -5.071], [0.018, 0.15, -5.072], [-3.038, 8.578, -4.931], [-3.038, 2.77, -4.931], [-6.076, 8.578, -4.931], [0.0, 2.77, -4.931], [-1.519, 7.369, -4.864], [-1.519, 1.561, -4.864], [-4.557, 7.369, -4.864], [-7.596, 7.369, -4.864], [-3.038, 4.38, -4.054], [0.0, 4.38, -4.054], [-6.076, 4.38, -4.054], [-6.076, 10.188, -4.054], [-1.519, 4.423, -3.02], [1.519, 4.423, -3.02], [-4.557, 4.423, -3.02], [-4.557, 10.231, -3.02], [-1.519, 7.234, -2.931], [-1.519, 1.426, -2.931], [-4.557, 7.234, -2.931], [-7.596, 7.234, -2.931], [0.0, 7.276, -1.897], [0.0, 1.469, -1.897], [-3.038, 7.276, -1.897], [-6.076, 7.276, -1.897], [-1.519, 4.288, -1.087], [1.519, 4.288, -1.087], [-4.557, 4.288, -1.087], [-4.557, 10.096, -1.087], [0.0, 3.079, -1.02], [-6.076, 8.886, -1.02], [-3.038, 3.079, -1.02], [-3.038, 8.886, -1.02], [0.0, 5.69, -0.913], [-6.076, 11.498, -0.913], [-3.038, 5.69, -0.913], [-6.076, 5.69, -0.913], [-1.519, 4.504, 0.913], [1.519, 4.504, 0.913], [-4.557, 4.504, 0.913], [-4.557, 10.312, 0.913], [-1.519, 7.116, 1.02], [-1.519, 1.308, 1.02], [-4.557, 7.116, 1.02], [-7.596, 7.116, 1.02], [0.0, 5.907, 1.087], [0.0, 0.099, 1.087], [-3.038, 5.907, 1.087], [-6.076, 5.907, 1.087], [-1.519, 2.918, 1.897], [1.519, 2.918, 1.897], [-4.557, 2.918, 1.897], [-4.557, 8.726, 1.897], [0.0, 2.961, 2.931], [-6.076, 8.769, 2.931], [-3.038, 2.961, 2.931], [-3.038, 8.769, 2.931], [0.0, 5.772, 3.02], [-6.076, 11.58, 3.02], [-3.038, 5.772, 3.02], [-6.076, 5.772, 3.02], [1.519, 5.814, 4.054], [-7.596, 5.814, 4.054], [-1.519, 5.814, 4.054], [-4.557, 5.814, 4.054], [0.0, 2.826, 4.864], [-6.076, 8.634, 4.864], [-3.038, 2.826, 4.864], [-3.038, 8.634, 4.864], [-7.596, 7.424, 4.931], [-4.557, 7.424, 4.931], [-1.519, 1.616, 4.931], [-1.519, 7.424, 4.931], [1.524, 4.237, 5.072], [-4.575, 10.046, 5.065], [-1.502, 4.23, 5.06], [-4.563, 4.231, 5.053], [-3.046, 8.87, 6.864], [-3.034, 3.037, 6.871], [-6.087, 8.852, 6.9], [0.014, 3.022, 6.907], [-3.041, 5.638, 6.931], [-6.084, 5.657, 6.982], [0.009, 5.628, 7.022], [-6.077, 11.451, 7.076], [-4.556, 4.441, 7.037], [-4.557, 10.257, 7.044], [-1.522, 4.431, 7.047], [1.515, 4.43, 7.066], [-3.038, 7.254, 7.753], [-6.093, 7.259, 7.838], [0.016, 7.264, 7.839], [0.004, 1.464, 7.912], [-1.548, 7.31, 8.81], [-4.541, 7.315, 8.829], [-1.529, 1.487, 8.922], [-7.567, 7.326, 8.978], [-4.537, 4.35, 8.99], [-1.555, 4.305, 8.991], [-4.52, 10.146, 9.01], [1.499, 4.23, 9.058], [-6.063, 10.156, 10.002], [-6.032, 4.272, 10.039], [-0.05, 4.347, 10.042], [-3.042, 4.332, 10.074], [-4.457, 7.198, 10.696], [-1.522, 7.261, 10.709], [-0.113, 5.975, 10.859], [-7.568, 6.941, 10.832], [-1.648, 1.391, 10.852], [-0.029, 0.141, 10.909], [-5.965, 5.931, 10.932], [-3.13, 2.74, 10.998], [-3.019, 5.966, 11.018], [-2.994, 8.504, 11.038], [-0.236, 2.808, 11.118], [-5.728, 8.663, 11.125], [-7.444, 7.527, 12.666], [1.486, 4.256, 12.736], [-1.818, 1.262, 12.823], [-6.132, 8.976, 12.953], [0.126, 2.888, 12.966], [-1.351, 7.556, 13.826], [-5.01, 6.615, 13.824], [-0.554, 5.075, 13.834], [-8.908, 5.881, 13.937], [-3.562, 9.668, 13.964], [1.259, 5.604, 14.019], [-7.032, 6.3, 14.127], [-2.371, 2.3, 14.194], [-3.19, 7.198, 14.224], [-0.626, 3.754, 15.202], [-0.932, 6.228, 15.213], [-4.883, 5.341, 15.245], [-5.307, 7.934, 15.248], [-5.732, 10.342, 15.264], [-4.484, 2.962, 15.298], [-0.094, 1.295, 15.332], [-7.425, 8.334, 16.308], [-2.642, 4.183, 16.31], [-2.201, 1.696, 16.335], [-3.065, 6.661, 16.344], [-6.953, 5.832, 16.36], [1.299, 5.012, 16.368], [-3.503, 9.112, 16.449], [-5.589, 9.591, 17.508], [0.047, 0.474, 17.498], [-0.38, 2.976, 17.509], [-1.222, 7.929, 17.512], [-0.823, 5.44, 17.481], [-4.729, 4.617, 17.529], [-5.17, 7.078, 17.494], [1.435, 4.199, 18.65], [1.004, 6.676, 18.668], [-2.461, 3.358, 18.631], [-3.342, 8.328, 18.645], [-2.904, 5.838, 18.662], [-6.821, 5.036, 18.668], [-7.252, 7.521, 18.632], [-0.65, 4.614, 19.812], [-1.087, 7.096, 19.808], [-4.562, 3.778, 19.793], [-5.441, 8.769, 19.802], [-5.007, 6.283, 19.817], [-5.869, 11.256, 19.835], [-0.219, 2.127, 19.819], [-2.74, 5.008, 20.94], [-3.177, 7.51, 20.949], [-3.621, 9.999, 20.954], [1.588, 3.365, 20.996], [-7.098, 6.684, 20.979], [1.168, 5.852, 20.972], [-2.302, 2.523, 20.972], [-4.842, 5.422, 22.096], [-5.291, 7.946, 22.144], [-5.71, 10.435, 22.182], [-0.495, 3.771, 22.147], [-0.072, 1.302, 22.182], [-0.911, 6.255, 22.142], [-4.386, 2.95, 22.105]]}, "structure_relaxed_in_r2scan": {"lattice_angstrom": [[3.038, 5.808, 0.0], [-9.115, 5.808, 0.0], [2.975, 0.261, 39.936]], "species": ["Cr", "Cr", "Cr", "Cr", "Cr", "Cr", "Cr", "Cr", "Cr", "Cr", "Cr", "Cr", "Cr", "Cr", "Cr", "Cr", "Cr", "Cr", "Cr", "Cr", "Cr", "O", "O", "Ga", "Ga", "O", "Ga", "Ga", "O", "O", "O", "O", "O", "O", "O", "O", "Ga", "O", "O", "O", "Ga", "Ga", "Ga", "Ga", "Ga", "Ga", "Ga", "O", "O", "O", "O", "O", "O", "O", "O", "Ga", "Ga", "Ga", "Ga", "Ga", "Ga", "Ga", "Ga", "O", "O", "O", "O", "O", "O", "O", "O", "O", "O", "O", "O", "O", "O", "O", "O", "Ga", "Ga", "Ga", "Ga", "Ga", "Ga", "Ga", "Ga", "O", "O", "O", "O", "O", "O", "O", "O", "Ga", "Ga", "Ga", "Ga", "Ga", "Ga", "Ga", "Ga", "O", "O", "O", "O", "O", "O", "O", "O", "O", "O", "O", "O", "O", "O", "O", "O", "Ga", "Ga", "Ga", "Ga", "Ga", "Ga", "Ga", "Ga", "O", "O", "O", "O", "O", "O", "O", "O", "Ga", "Ga", "Ga", "Ga", "Ga", "Ga", "Ga", "Ga", "O", "O", "O", "O", "O", "O", "O", "O", "O", "O", "O", "O", "O", "O", "O", "O", "Ga", "Ga", "Ga", "Ga", "Ga", "Ga", "Ga", "Ga", "O", "O", "O", "O", "O", "O", "O", "O", "Ga", "Ga", "Ga", "Ga", "Ga", "Ga", "O", "Ga", "Ga", "O", "O", "O", "O", "O", "O", "O", "O", "O", "O", "Ga", "Ga", "O", "O", "O", "O", "Ga", "Cr", "Cr", "Cr", "Cr", "Cr", "Cr", "Cr", "Cr", "Cr", "Cr", "Cr", "Cr", "Cr", "Cr", "Cr", "Cr", "Cr", "Cr", "Cr", "Cr", "Cr", "Cr", "Cr", "Cr", "Cr", "Cr", "Cr", "Cr", "Cr", "Cr", "Cr", "Cr", "Cr", "Cr", "Cr", "Cr", "Cr", "Cr", "Cr", "Cr", "Cr", "Cr", "Cr", "Cr", "Cr", "Cr", "Cr", "Cr", "Cr", "Cr", "Cr", "Cr", "Cr"], "cartesian_positions_angstrom": [[-5.974, 6.387, -16.752], [-6.412, 8.9, -16.696], [-5.528, 3.877, -16.688], [-1.23, 2.239, -16.676], [2.238, 5.541, -16.672], [-2.018, 7.204, -16.685], [-1.599, 4.721, -16.633], [-8.068, 6.832, -15.664], [-3.735, 5.221, -15.596], [-4.627, 10.189, -15.587], [-4.186, 7.682, -15.593], [-3.283, 2.674, -15.391], [0.209, 6.004, -15.392], [0.659, 3.436, -15.408], [-6.124, 8.092, -14.518], [-5.903, 5.722, -14.496], [-2.429, 8.794, -14.513], [-1.372, 3.96, -14.451], [-0.9, 1.4, -14.443], [-2.01, 6.415, -14.391], [-6.594, 10.528, -14.365], [-0.551, 5.536, -13.729], [-0.106, 2.928, -13.549], [-3.802, 4.351, -13.229], [-7.724, 6.84, -13.042], [-0.37, 0.264, -13.024], [-4.297, 7.054, -12.996], [-4.24, 10.124, -12.972], [-6.008, 9.187, -12.911], [-3.158, 8.601, -12.634], [-2.877, 5.893, -12.61], [-7.675, 7.423, -11.132], [-4.688, 7.416, -11.001], [-4.468, 4.217, -10.971], [-4.521, 10.093, -10.942], [-1.51, 1.676, -10.895], [-6.131, 8.85, -10.916], [-1.535, 4.17, -10.884], [1.434, 4.186, -10.86], [-1.398, 7.486, -10.823], [-2.894, 8.684, -10.769], [-0.061, 2.978, -10.751], [-2.972, 2.882, -10.625], [-1.522, 5.82, -10.08], [1.494, 5.846, -10.056], [-4.559, 5.825, -10.027], [-7.608, 5.889, -9.993], [-3.04, 5.889, -9.003], [-0.014, 0.051, -8.997], [-6.082, 5.871, -8.991], [-0.012, 5.843, -8.982], [-6.087, 8.703, -8.947], [-3.037, 8.738, -8.879], [0.008, 2.864, -8.828], [-3.026, 2.946, -8.745], [-4.584, 8.743, -7.882], [1.548, 2.947, -7.85], [-4.58, 2.938, -7.79], [-1.485, 2.943, -7.767], [0.005, 5.751, -7.052], [-3.041, 5.758, -7.052], [-6.076, 11.561, -7.043], [-6.086, 5.761, -7.036], [-4.565, 10.349, -6.995], [1.532, 4.542, -6.96], [-4.573, 4.565, -6.958], [-1.513, 4.561, -6.928], [-4.564, 7.167, -6.885], [-7.582, 7.155, -6.878], [-1.536, 7.149, -6.858], [-1.511, 1.329, -6.851], [-3.052, 5.97, -5.04], [0.004, 5.97, -5.038], [-6.081, 5.968, -5.04], [0.013, 0.159, -5.04], [-3.038, 8.578, -4.931], [-3.038, 2.77, -4.931], [-6.076, 8.578, -4.931], [0.0, 2.77, -4.931], [-1.519, 7.369, -4.864], [-1.519, 1.561, -4.864], [-4.557, 7.369, -4.864], [-7.596, 7.369, -4.864], [-3.038, 4.38, -4.054], [0.0, 4.38, -4.054], [-6.076, 4.38, -4.054], [-6.076, 10.188, -4.054], [-1.519, 4.423, -3.02], [1.519, 4.423, -3.02], [-4.557, 4.423, -3.02], [-4.557, 10.231, -3.02], [-1.519, 7.234, -2.931], [-1.519, 1.426, -2.931], [-4.557, 7.234, -2.931], [-7.596, 7.234, -2.931], [0.0, 7.276, -1.897], [0.0, 1.469, -1.897], [-3.038, 7.276, -1.897], [-6.076, 7.276, -1.897], [-1.519, 4.288, -1.087], [1.519, 4.288, -1.087], [-4.557, 4.288, -1.087], [-4.557, 10.096, -1.087], [0.0, 3.079, -1.02], [-6.076, 8.886, -1.02], [-3.038, 3.079, -1.02], [-3.038, 8.886, -1.02], [0.0, 5.69, -0.913], [-6.076, 11.498, -0.913], [-3.038, 5.69, -0.913], [-6.076, 5.69, -0.913], [-1.519, 4.504, 0.913], [1.519, 4.504, 0.913], [-4.557, 4.504, 0.913], [-4.557, 10.312, 0.913], [-1.519, 7.116, 1.02], [-1.519, 1.308, 1.02], [-4.557, 7.116, 1.02], [-7.596, 7.116, 1.02], [0.0, 5.907, 1.087], [0.0, 0.099, 1.087], [-3.038, 5.907, 1.087], [-6.076, 5.907, 1.087], [-1.519, 2.918, 1.897], [1.519, 2.918, 1.897], [-4.557, 2.918, 1.897], [-4.557, 8.726, 1.897], [0.0, 2.961, 2.931], [-6.076, 8.769, 2.931], [-3.038, 2.961, 2.931], [-3.038, 8.769, 2.931], [0.0, 5.772, 3.02], [-6.076, 11.58, 3.02], [-3.038, 5.772, 3.02], [-6.076, 5.772, 3.02], [1.519, 5.814, 4.054], [-7.596, 5.814, 4.054], [-1.519, 5.814, 4.054], [-4.557, 5.814, 4.054], [0.0, 2.826, 4.864], [-6.076, 8.634, 4.864], [-3.038, 2.826, 4.864], [-3.038, 8.634, 4.864], [-7.596, 7.424, 4.931], [-4.557, 7.424, 4.931], [-1.519, 1.616, 4.931], [-1.519, 7.424, 4.931], [1.522, 4.229, 5.044], [-4.576, 10.039, 5.038], [-1.504, 4.222, 5.032], [-4.563, 4.223, 5.024], [-3.047, 8.874, 6.835], [-3.033, 3.037, 6.849], [-6.091, 8.854, 6.871], [0.009, 3.022, 6.884], [-3.04, 5.637, 6.89], [-6.089, 5.66, 6.942], [0.01, 5.634, 6.976], [-6.082, 11.462, 7.033], [-4.557, 4.444, 7.03], [-4.563, 10.261, 7.042], [-1.518, 4.43, 7.047], [1.514, 4.432, 7.068], [-3.043, 7.251, 7.73], [-6.105, 7.257, 7.826], [0.02, 7.256, 7.833], [-0.006, 1.46, 7.916], [-1.551, 7.303, 8.768], [-4.546, 7.307, 8.783], [-1.536, 1.489, 8.91], [-7.574, 7.332, 8.947], [-4.539, 4.353, 8.955], [-1.542, 4.312, 8.971], [-4.533, 10.148, 8.978], [1.5, 4.253, 9.033], [-6.066, 10.165, 10.009], [-6.041, 4.297, 10.016], [-0.042, 4.344, 10.053], [-3.042, 4.34, 10.05], [-4.471, 7.216, 10.661], [-1.528, 7.272, 10.674], [-0.122, 5.993, 10.811], [-7.571, 7.002, 10.838], [-1.645, 1.394, 10.885], [-0.021, 0.171, 10.855], [-5.975, 5.959, 10.865], [-3.135, 2.746, 10.948], [-3.03, 5.98, 10.954], [-3.0, 8.503, 10.946], [-0.21, 2.802, 11.104], [-5.762, 8.648, 11.084], [-7.437, 7.516, 12.662], [1.497, 4.287, 12.652], [-1.795, 1.293, 12.82], [-6.139, 8.995, 12.972], [0.15, 2.917, 13.0], [-1.333, 7.53, 13.887], [-4.986, 6.639, 13.88], [-0.515, 5.049, 13.861], [-8.909, 5.89, 13.983], [-3.584, 9.647, 14.0], [1.277, 5.612, 14.022], [-7.017, 6.297, 14.138], [-2.388, 2.31, 14.21], [-3.154, 7.175, 14.289], [-0.628, 3.73, 15.238], [-0.846, 6.224, 15.237], [-4.907, 5.316, 15.255], [-5.317, 7.928, 15.298], [-5.728, 10.322, 15.27], [-4.514, 2.972, 15.324], [-0.056, 1.299, 15.372], [-7.41, 8.313, 16.343], [-2.629, 4.158, 16.353], [-2.196, 1.64, 16.351], [-3.055, 6.616, 16.391], [-6.924, 5.773, 16.405], [1.325, 4.957, 16.398], [-3.508, 9.097, 16.478], [-5.583, 9.576, 17.576], [0.056, 0.432, 17.536], [-0.373, 2.96, 17.564], [-1.226, 7.894, 17.534], [-0.815, 5.406, 17.529], [-4.708, 4.587, 17.577], [-5.15, 7.058, 17.544], [1.432, 4.161, 18.681], [1.02, 6.642, 18.702], [-2.445, 3.32, 18.646], [-3.334, 8.303, 18.664], [-2.876, 5.81, 18.694], [-6.803, 5.0, 18.702], [-7.244, 7.492, 18.657], [-0.629, 4.586, 19.857], [-1.077, 7.082, 19.824], [-4.542, 3.757, 19.82], [-5.429, 8.746, 19.828], [-5.0, 6.264, 19.85], [-5.848, 11.238, 19.876], [-0.206, 2.093, 19.838], [-2.727, 4.986, 20.938], [-3.154, 7.487, 20.961], [-3.595, 9.969, 20.958], [1.618, 3.329, 20.992], [-7.066, 6.651, 20.977], [1.173, 5.826, 20.957], [-2.29, 2.501, 20.979], [-4.816, 5.41, 22.096], [-5.266, 7.932, 22.149], [-5.688, 10.42, 22.155], [-0.484, 3.752, 22.14], [-0.046, 1.285, 22.174], [-0.894, 6.241, 22.135], [-4.371, 2.934, 22.102]]}}, {"contact_face": "(110)", "contact_strains_percent": [6.6, -2.5], "area_angstrom2": 52.9, "formula": "Cr63Ga47O76", "electron_barrier_eV": 1.01, "hole_barrier_eV": 3.17, "interface_energy_J_per_m2": 0.9, "rough_electron_barriers_at_the_semiconductors_upper_and_lower_faces_from_the_field_in_its_middle_eV": [0.74, 1.28], "k_mesh": [4, 4, 1], "largest_force_eV_per_angstrom": 0.049, "relaxation_settled": true, "thickest_mixed_layer_angstrom": 0.0, "contact_atoms": 63, "contact_atoms_over_3.6_angstrom_from_the_semiconductors": 35, "structure_from_the_learned_potential": {"lattice_angstrom": [[3.038, 5.808, 0.0], [-6.077, 5.808, 0.0], [-0.234, -3.892, 38.534]], "species": ["Cr", "Cr", "Cr", "Cr", "Cr", "Cr", "Cr", "Cr", "Cr", "Cr", "Cr", "Cr", "Cr", "Cr", "Cr", "Cr", "Cr", "Cr", "O", "O", "O", "O", "Ga", "Ga", "Ga", "Ga", "O", "O", "O", "O", "O", "O", "Ga", "Ga", "Ga", "Ga", "Ga", "O", "Ga", "O", "O", "O", "O", "O", "O", "O", "O", "O", "O", "O", "Ga", "Ga", "Ga", "Ga", "Ga", "Ga", "O", "O", "O", "O", "O", "O", "Ga", "Ga", "Ga", "Ga", "Ga", "Ga", "O", "O", "O", "O", "O", "O", "O", "O", "O", "O", "O", "O", "Ga", "Ga", "Ga", "Ga", "Ga", "Ga", "O", "O", "O", "O", "O", "O", "Ga", "Ga", "Ga", "Ga", "Ga", "Ga", "O", "O", "O", "O", "O", "O", "O", "O", "O", "O", "O", "Ga", "Ga", "O", "Ga", "Ga", "Ga", "Ga", "O", "O", "O", "O", "O", "O", "Ga", "Ga", "Ga", "Ga", "O", "O", "O", "Ga", "Ga", "O", "O", "O", "Ga", "O", "O", "O", "O", "O", "O", "Cr", "Cr", "Cr", "Cr", "Cr", "Cr", "Cr", "Cr", "Cr", "Cr", "Cr", "Cr", "Cr", "Cr", "Cr", "Cr", "Cr", "Cr", "Cr", "Cr", "Cr", "Cr", "Cr", "Cr", "Cr", "Cr", "Cr", "Cr", "Cr", "Cr", "Cr", "Cr", "Cr", "Cr", "Cr", "Cr", "Cr", "Cr", "Cr", "Cr", "Cr", "Cr", "Cr", "Cr", "Cr"], "cartesian_positions_angstrom": [[-0.276, 5.789, -14.405], [-2.62, 5.133, -14.399], [2.074, 6.379, -14.378], [-0.621, 3.177, -14.379], [0.088, 8.376, -14.37], [-2.28, 7.732, -14.361], [-4.665, 7.055, -14.345], [-1.957, 10.267, -14.341], [1.725, 3.804, -14.335], [-3.654, 6.084, -12.484], [0.693, 4.747, -12.466], [-3.002, 11.097, -12.45], [-1.316, 6.759, -12.465], [1.172, 7.324, -12.43], [0.251, 2.043, -12.424], [-1.571, 4.208, -12.411], [-0.844, 9.313, -12.358], [-3.346, 8.585, -12.304], [-1.765, 8.119, -11.286], [-4.543, 4.95, -11.244], [-4.41, 7.438, -11.192], [1.986, 4.319, -11.188], [-1.598, 2.881, -10.304], [-1.414, 5.516, -10.176], [1.56, 6.036, -10.155], [-4.444, 6.187, -9.763], [0.051, 5.803, -9.072], [-2.848, 5.852, -9.017], [0.004, 0.147, -9.014], [-3.138, 8.627, -8.926], [-0.22, 2.933, -8.87], [-2.911, 2.891, -8.868], [-1.574, 8.71, -8.037], [1.448, 2.975, -7.944], [-1.57, 2.963, -7.573], [-0.001, 5.787, -7.062], [-3.026, 11.511, -7.043], [-4.519, 4.545, -7.139], [-3.024, 5.802, -7.038], [1.487, 4.552, -7.003], [-4.596, 7.155, -6.934], [-1.483, 7.177, -6.911], [-1.517, 4.602, -6.854], [1.514, 7.115, -6.825], [-3.063, 5.974, -5.057], [0.023, 0.137, -5.068], [-0.002, 5.974, -5.032], [-3.038, 8.578, -4.931], [0.0, 2.77, -4.931], [0.0, 8.578, -4.931], [-1.519, 7.369, -4.864], [-4.557, 7.369, -4.864], [-1.519, 1.561, -4.864], [-3.038, 4.38, -4.054], [-3.038, 10.188, -4.054], [0.0, 4.38, -4.054], [-1.519, 4.423, -3.02], [-4.557, 4.423, -3.02], [1.519, 4.423, -3.02], [-1.519, 7.234, -2.931], [-4.557, 7.234, -2.931], [1.519, 7.234, -2.931], [0.0, 7.276, -1.897], [-3.038, 7.276, -1.897], [0.0, 1.469, -1.897], [-1.519, 4.288, -1.087], [-1.519, 10.096, -1.087], [1.519, 4.288, -1.087], [0.0, 3.079, -1.02], [-3.038, 3.079, -1.02], [-3.038, 8.886, -1.02], [0.0, 5.69, -0.913], [-3.038, 5.69, -0.913], [-3.038, 11.498, -0.913], [-1.519, 4.504, 0.913], [-4.557, 4.504, 0.913], [1.519, 4.504, 0.913], [-1.519, 7.116, 1.02], [-4.557, 7.116, 1.02], [1.519, 7.116, 1.02], [0.0, 5.907, 1.087], [-3.038, 5.907, 1.087], [0.0, 0.099, 1.087], [-1.519, 2.918, 1.897], [-1.519, 8.726, 1.897], [1.519, 2.918, 1.897], [0.0, 2.961, 2.931], [-3.038, 2.961, 2.931], [-3.038, 8.769, 2.931], [0.0, 5.772, 3.02], [-3.038, 5.772, 3.02], [-3.038, 11.58, 3.02], [1.519, 5.814, 4.054], [-1.519, 5.814, 4.054], [-4.557, 5.814, 4.054], [0.0, 2.826, 4.864], [0.0, 8.634, 4.864], [-3.038, 8.634, 4.864], [-4.557, 7.424, 4.931], [-1.519, 1.616, 4.931], [-1.519, 7.424, 4.931], [1.511, 4.237, 5.057], [-1.513, 4.239, 5.059], [-1.516, 10.041, 5.058], [-3.049, 3.043, 6.882], [-3.021, 8.85, 6.888], [-0.007, 3.052, 6.903], [-3.023, 11.479, 6.963], [-3.06, 5.686, 6.976], [1.552, 4.45, 7.004], [-1.559, 4.473, 7.005], [0.003, 5.639, 7.096], [-4.556, 4.452, 7.064], [-0.002, 1.452, 7.862], [0.011, 7.302, 7.9], [-3.033, 7.277, 7.897], [-4.572, 7.362, 8.918], [-1.633, 4.295, 8.942], [-1.507, 7.239, 8.946], [1.617, 4.37, 8.948], [-1.503, 1.48, 8.958], [-1.513, 10.133, 9.039], [-0.01, 4.412, 9.662], [-3.013, 10.219, 10.099], [-3.064, 4.295, 10.126], [-4.489, 7.28, 10.856], [0.05, 0.286, 10.942], [-3.046, 8.573, 10.955], [-3.058, 5.956, 10.956], [-1.585, 7.276, 10.906], [-1.468, 1.493, 10.916], [0.003, 8.424, 10.996], [-0.058, 3.038, 11.01], [-0.006, 5.775, 11.011], [-0.088, 4.412, 12.334], [-4.588, 7.719, 13.017], [-1.176, 1.432, 13.03], [-1.715, 6.953, 13.042], [-1.994, 4.294, 13.054], [1.827, 4.597, 13.056], [-1.467, 9.508, 13.167], [0.44, 0.984, 14.236], [-3.231, 7.255, 14.238], [-1.486, 2.863, 14.262], [-2.827, 10.046, 14.265], [-3.483, 4.745, 14.274], [1.154, 6.001, 14.282], [-1.162, 5.535, 14.297], [-0.9, 8.057, 14.303], [0.946, 3.414, 14.328], [-4.55, 5.754, 16.206], [-1.853, 8.973, 16.222], [-4.199, 8.318, 16.231], [-2.505, 3.832, 16.238], [-0.502, 1.867, 16.241], [2.184, 5.119, 16.243], [-0.158, 4.438, 16.259], [0.181, 7.06, 16.257], [-2.17, 6.391, 16.261], [-3.2, 7.362, 18.219], [-2.86, 9.946, 18.224], [0.852, 3.488, 18.205], [-5.561, 6.716, 18.195], [1.191, 6.072, 18.199], [-1.173, 5.432, 18.201], [-1.511, 2.849, 18.226], [-0.832, 8.014, 18.202], [-3.539, 4.785, 18.203], [-4.214, 8.324, 20.202], [2.204, 5.103, 20.198], [-0.158, 4.462, 20.205], [-0.5, 1.877, 20.199], [0.174, 7.04, 20.203], [-2.187, 6.397, 20.201], [-2.524, 3.815, 20.199], [-1.85, 8.978, 20.204], [-4.549, 5.749, 20.207], [0.854, 3.492, 22.184], [1.186, 6.074, 22.187], [-1.174, 5.423, 22.182], [-1.508, 2.852, 22.19], [-0.838, 8.009, 22.197], [-3.203, 7.356, 22.197], [-3.538, 4.779, 22.19], [-2.866, 9.943, 22.184], [-5.566, 6.711, 22.19]]}, "structure_relaxed_in_r2scan": {"lattice_angstrom": [[3.038, 5.808, 0.0], [-6.077, 5.808, 0.0], [-0.249, -3.888, 38.496]], "species": ["Cr", "Cr", "Cr", "Cr", "Cr", "Cr", "Cr", "Cr", "Cr", "Cr", "Cr", "Cr", "Cr", "Cr", "Cr", "Cr", "Cr", "Cr", "O", "O", "O", "O", "Ga", "Ga", "Ga", "Ga", "O", "O", "O", "O", "O", "O", "Ga", "Ga", "Ga", "Ga", "Ga", "O", "Ga", "O", "O", "O", "O", "O", "O", "O", "O", "O", "O", "O", "Ga", "Ga", "Ga", "Ga", "Ga", "Ga", "O", "O", "O", "O", "O", "O", "Ga", "Ga", "Ga", "Ga", "Ga", "Ga", "O", "O", "O", "O", "O", "O", "O", "O", "O", "O", "O", "O", "Ga", "Ga", "Ga", "Ga", "Ga", "Ga", "O", "O", "O", "O", "O", "O", "Ga", "Ga", "Ga", "Ga", "Ga", "Ga", "O", "O", "O", "O", "O", "O", "O", "O", "O", "O", "O", "Ga", "Ga", "O", "Ga", "Ga", "Ga", "Ga", "O", "O", "O", "O", "O", "O", "Ga", "Ga", "Ga", "Ga", "O", "O", "O", "Ga", "Ga", "O", "O", "O", "Ga", "O", "O", "O", "O", "O", "O", "Cr", "Cr", "Cr", "Cr", "Cr", "Cr", "Cr", "Cr", "Cr", "Cr", "Cr", "Cr", "Cr", "Cr", "Cr", "Cr", "Cr", "Cr", "Cr", "Cr", "Cr", "Cr", "Cr", "Cr", "Cr", "Cr", "Cr", "Cr", "Cr", "Cr", "Cr", "Cr", "Cr", "Cr", "Cr", "Cr", "Cr", "Cr", "Cr", "Cr", "Cr", "Cr", "Cr", "Cr", "Cr"], "cartesian_positions_angstrom": [[-0.232, 5.776, -14.426], [-2.593, 5.126, -14.412], [2.096, 6.376, -14.388], [-0.594, 3.171, -14.385], [0.126, 8.368, -14.379], [-2.251, 7.7, -14.386], [-4.646, 7.04, -14.351], [-1.938, 10.242, -14.349], [1.746, 3.789, -14.365], [-3.639, 6.106, -12.482], [0.745, 4.743, -12.454], [-2.951, 11.092, -12.472], [-1.308, 6.755, -12.471], [1.204, 7.289, -12.447], [0.342, 2.061, -12.42], [-1.531, 4.252, -12.421], [-0.879, 9.324, -12.408], [-3.315, 8.625, -12.291], [-1.73, 8.113, -11.294], [-4.495, 4.979, -11.233], [-4.364, 7.456, -11.174], [2.074, 4.312, -11.209], [-1.654, 2.876, -10.343], [-1.408, 5.488, -10.16], [1.548, 6.054, -10.159], [-4.44, 6.189, -9.742], [0.053, 5.807, -9.039], [-2.847, 5.844, -8.986], [-0.003, 0.156, -9.005], [-3.138, 8.629, -8.897], [-0.217, 2.938, -8.863], [-2.92, 2.885, -8.849], [-1.574, 8.711, -8.02], [1.436, 2.98, -7.94], [-1.563, 2.963, -7.582], [-0.004, 5.782, -7.057], [-3.034, 11.519, -7.045], [-4.53, 4.546, -7.114], [-3.024, 5.792, -7.03], [1.487, 4.553, -6.983], [-4.596, 7.156, -6.914], [-1.488, 7.173, -6.886], [-1.518, 4.594, -6.825], [1.512, 7.116, -6.809], [-3.066, 5.98, -5.036], [0.02, 0.144, -5.046], [-0.004, 5.98, -5.009], [-3.038, 8.578, -4.931], [0.0, 2.77, -4.931], [0.0, 8.578, -4.931], [-1.519, 7.369, -4.864], [-4.557, 7.369, -4.864], [-1.519, 1.561, -4.864], [-3.038, 4.38, -4.054], [-3.038, 10.188, -4.054], [0.0, 4.38, -4.054], [-1.519, 4.423, -3.02], [-4.557, 4.423, -3.02], [1.519, 4.423, -3.02], [-1.519, 7.234, -2.931], [-4.557, 7.234, -2.931], [1.519, 7.234, -2.931], [0.0, 7.276, -1.897], [-3.038, 7.276, -1.897], [0.0, 1.469, -1.897], [-1.519, 4.288, -1.087], [-1.519, 10.096, -1.087], [1.519, 4.288, -1.087], [0.0, 3.079, -1.02], [-3.038, 3.079, -1.02], [-3.038, 8.886, -1.02], [0.0, 5.69, -0.913], [-3.038, 5.69, -0.913], [-3.038, 11.498, -0.913], [-1.519, 4.504, 0.913], [-4.557, 4.504, 0.913], [1.519, 4.504, 0.913], [-1.519, 7.116, 1.02], [-4.557, 7.116, 1.02], [1.519, 7.116, 1.02], [0.0, 5.907, 1.087], [-3.038, 5.907, 1.087], [0.0, 0.099, 1.087], [-1.519, 2.918, 1.897], [-1.519, 8.726, 1.897], [1.519, 2.918, 1.897], [0.0, 2.961, 2.931], [-3.038, 2.961, 2.931], [-3.038, 8.769, 2.931], [0.0, 5.772, 3.02], [-3.038, 5.772, 3.02], [-3.038, 11.58, 3.02], [1.519, 5.814, 4.054], [-1.519, 5.814, 4.054], [-4.557, 5.814, 4.054], [0.0, 2.826, 4.864], [0.0, 8.634, 4.864], [-3.038, 8.634, 4.864], [-4.557, 7.424, 4.931], [-1.519, 1.616, 4.931], [-1.519, 7.424, 4.931], [1.511, 4.23, 5.039], [-1.516, 4.232, 5.04], [-1.519, 10.035, 5.04], [-3.05, 3.044, 6.866], [-3.024, 8.852, 6.873], [-0.009, 3.051, 6.884], [-3.024, 11.48, 6.943], [-3.064, 5.687, 6.956], [1.55, 4.452, 7.002], [-1.559, 4.475, 7.001], [0.001, 5.646, 7.052], [-4.558, 4.452, 7.063], [-0.01, 1.449, 7.863], [0.004, 7.296, 7.896], [-3.039, 7.273, 7.9], [-4.58, 7.359, 8.902], [-1.632, 4.305, 8.92], [-1.511, 7.241, 8.927], [1.61, 4.37, 8.927], [-1.512, 1.476, 8.937], [-1.514, 10.135, 9.016], [-0.013, 4.408, 9.663], [-3.015, 10.217, 10.083], [-3.065, 4.293, 10.111], [-4.498, 7.287, 10.865], [0.045, 0.285, 10.9], [-3.047, 8.57, 10.92], [-3.062, 5.965, 10.907], [-1.587, 7.269, 10.914], [-1.477, 1.48, 10.922], [-0.002, 8.418, 10.956], [-0.074, 3.022, 10.969], [-0.001, 5.767, 10.993], [-0.106, 4.381, 12.334], [-4.594, 7.708, 12.974], [-1.197, 1.433, 12.989], [-1.726, 6.97, 13.011], [-2.011, 4.336, 13.065], [1.863, 4.597, 13.072], [-1.434, 9.508, 13.166], [0.478, 0.968, 14.224], [-3.242, 7.201, 14.223], [-1.522, 2.83, 14.242], [-2.804, 10.072, 14.239], [-3.466, 4.756, 14.29], [1.149, 6.01, 14.258], [-1.122, 5.554, 14.282], [-0.878, 8.057, 14.28], [0.974, 3.393, 14.295], [-4.544, 5.752, 16.225], [-1.841, 8.954, 16.205], [-4.166, 8.33, 16.205], [-2.501, 3.827, 16.239], [-0.483, 1.882, 16.207], [2.226, 5.122, 16.22], [-0.148, 4.434, 16.24], [0.204, 7.054, 16.256], [-2.168, 6.384, 16.248], [-3.179, 7.358, 18.211], [-2.848, 9.944, 18.228], [0.877, 3.499, 18.187], [-5.54, 6.728, 18.187], [1.212, 6.089, 18.19], [-1.155, 5.421, 18.204], [-1.492, 2.857, 18.229], [-0.822, 8.006, 18.202], [-3.534, 4.771, 18.196], [-4.204, 8.325, 20.184], [2.226, 5.106, 20.165], [-0.14, 4.475, 20.177], [-0.479, 1.884, 20.161], [0.194, 7.042, 20.174], [-2.178, 6.392, 20.166], [-2.513, 3.813, 20.169], [-1.834, 8.974, 20.174], [-4.532, 5.752, 20.174], [0.877, 3.497, 22.123], [1.216, 6.082, 22.138], [-1.154, 5.417, 22.135], [-1.487, 2.861, 22.137], [-0.827, 7.994, 22.149], [-3.184, 7.354, 22.148], [-3.536, 4.776, 22.15], [-2.854, 9.939, 22.133], [-5.554, 6.714, 22.137]]}}], "notes_on_the_results": {"notes": ["in cells 1 and 3 one or more of the contact's atoms have at least four O neighbours, as in their oxide, which the mixed layer's thickness can miss; the barrier is that of this reacted interface", "in cell 4 the two interfaces together hold much more O than the semiconductor's formula gives, as the search could add and remove atoms; a real contact with less O to draw on could have another barrier", "at electron barriers under 0.31 eV the Fermi level is inside r²SCAN's own conduction band, whose electrons may hold the barrier up", "the search could add or remove atoms at the chemical potentials given, as if from a reservoir, and the interface energy includes what that gained; had the two crystals been their only source, with pure elements left over, the same cells would give 2.42 J/m², or less if those elements reacted in turn", "the valence edge is the highest level on the k-mesh, without spin–orbit coupling, so the gap and the hole barrier may be a little over this method's converged values"]}, "run_times": ["structure search with the learned potential PET-MAD, 8 runs (119 to 254 atoms): 620 to 1,304 s each on 16 vCPUs (AMD EPYC, Intel Xeon).", "r²SCAN relaxation, 4 runs (186 to 254 atoms): 394 to 1,045 s each on 16 vCPUs (AMD EPYC, Intel Xeon).", "r²SCAN single point (189 atoms): 2,968 s on 16 vCPUs (AMD EPYC).", "r²SCAN single point, 2 runs (234 to 254 atoms): 196 to 346 s each on 60 vCPUs (AMD EPYC).", "r²SCAN single point (186 atoms): 343 s on 16 vCPUs (AMD EPYC)."]}